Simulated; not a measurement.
{"formula": "Al2O3", "space_group": "C2/m", "property": "point defect", "of": {"defect": "interstitial O"}, "method": {"name": "HSE06 supercell at one k-point, with the atoms relaxed from where r²SCAN left them after a search in PBEsol, and corrected for its size, with r²SCAN's changes of energy in a larger supercell of 190 atoms", "program": "VASP 6.6.1, with our DFT code for the band gap and the permittivities, and pydefect 0.10.1 for the correction", "known_error": "This sort of defect wasn't checked systematically, but donors' levels deeper than 0.1 eV were 0.3 eV from measured ones on average, and anion vacancies' 0.5 eV; those tests had no larger supercell and no relaxation in the hybrid."}, "notes": ["Charges from 0 to −2 were calculated, in a supercell of 100 atoms whose images lie 10.2 Å apart. There, at one mean-value k-point, away from Γ, VASP relaxed 23 defect structures with PBEsol, and then, with r²SCAN, the best at each charge that the defect held. A relaxation stops, often at its first step in the second functional, once it is predicted to gain under 4 meV more in the first or 8 meV in the second, and that gain is counted. One that runs out of steps may have up to 50 meV left. The size correction (after Kumagai and Oba) uses a static permittivity of 8.0 to 8.5 by axis.", "Each charge's spin was chosen at a k-point that splits degenerate levels, and in PBEsol unless another came close there, so a higher one may be the true one. Only its likeliest places were calculated, so a lower one may have been missed. Only the nearest neighbours are listed, so longer bonds may be left out.", "The remaining notes are on the crystal's structure and ground state.", "A real form can lie above another if it is made at high pressure or temperature. DFT can also misrank two forms, as r²SCAN puts rutile above anatase, and hcp Co above bcc.", "The gap in r²SCAN is typically 20 to 30% too narrow, by our tests."], "caution": "Some of these results are doubtful; see the notes after them.", "structure": {"cell": {"a": 11.809, "b": 2.91, "c": 5.62, "beta": 104.05}, "sites": [["Al", "4i", 0.0904, 0, 0.2957], ["Al", "4i", 0.342, 0, 0.1828], ["O", "4i", 0.1606, 0, 0.6089], ["O", "4i", 0.1735, 0, 0.067], ["O", "4i", 0.4952, 0, 0.7573]], "relaxed_in": "r²SCAN", "starting_structure": "a measured one from the Crystallography Open Database"}, "values": {"host_band_gap_eV": 6.58, "stable_charges": [0, -2], "further_charges_may_be_stable": true, "transition_levels": [{"charges": "0/-2", "above_valence_band_eV": 3.29, "below_conduction_band_eV": 3.3}]}, "ground_state": {"method": "r²SCAN", "program": "our DFT code", "energy_above_hull_meV_per_atom": 21, "magnetic_order": "none"}, "notes_on_the_results": {"notes": ["VASP then relaxed the perfect cell and three of the defect's structures in HSE06, on the same lattice. The perfect cell's atoms hardly moved. The valence-band top is the perfect cell's highest level, moved by r²SCAN's step from its k-point to the true top. The gap of 6.58 eV is HSE06's by our DFT code on r²SCAN's structure, plus the 0.02 eV by which relaxing widened it at the cell's k-point.", "With r²SCAN, VASP also relaxed the states that are stable or nearly so in a larger supercell, of 190 atoms whose images lie 12.9 Å apart, and corrected them likewise. That changed their energies by −0.07 eV at 0, −0.12 eV at −1 and −0.14 eV at −2. HSE06 wasn't run in that cell, and its energies at those charges are given the same changes.", "As the Fermi level rises through the gap, the defect's charge goes from 0 to −2. (0/−2) lies 3.29 eV above the valence-band top and 3.30 eV below the conduction-band bottom. It takes more than one electron at once, but there the charge −1 lies 0.04 eV higher, so near that a negative U isn't shown. No positive state was found to be stable in the gap.", "Counting from the valence-band top, the study from r²SCAN's energies, in HSE06's gap of 6.56 eV on r²SCAN's structure, has (0/−1) at 3.19 eV; (−1/−2) at 3.41 eV.", "At a charge of −2, it has 3 Al at 1.92 Å and 3 O at 2.27 to 2.32 Å, and one O atom has moved 0.9 Å away from it. At a charge of 0, it has 1 O at 1.46 Å.", "The defect's own relaxation in HSE06 gained 0.19 eV at 0, 0.01 eV at −1 and 0.02 eV at −2.", "The following capture's numbers are only for information, and aren't settled, since one of its two states isn't counted as stable. At a charge of −1 the defect can capture a hole from the valence-band top, which frees 3.33 eV. The atoms then move, by 2.9 amu^½ Å in mass-weighted distance, and give 2.53 eV to phonons, so the emission peaks at 0.80 eV. Of that relaxation, 0.42 eV is the correction for the cell's size, mostly for the ions' polarisation beyond it. The motion and its forces are only those within the cell. By the forces that set off that motion, the phonons' mean energy is 55 meV, and so the Huang–Rhys factor is 46. That makes the band 0.88 eV wide at half its height in the cold, and 0.99 eV at 300 K. The two states' parabolas cross 0.06 eV up, which is the classical barrier to capture without light. Any error in HSE06's gap passes into these energies. This capture is at the level (0/−1), 3.33 eV above the valence-band top and 3.25 eV below the conduction-band bottom. That isn't among the levels above, since the state at a charge of −1 misses being stable by 0.04 eV where it comes nearest. In that state, with one unpaired electron and 61% of the atoms' spin on one O, it has 2 Al at 1.89 Å and 2 O at 2.05 Å.", "No run was made at a positive charge, since the search stops where PBEsol shows no level of the defect's own for more holes, so such a state isn't ruled out.", "HSE06 often makes so wide a gap too narrow, by a few tenths of an eV or, in the widest, by over 2 eV, so levels may lie further from one edge or both than is given, and one just inside the true gap may be missed.", "The remaining notes are on the crystal's structure and ground state.", "The crystal lies 21 meV per atom above another structure of this formula, a measured one (COD 2300448) in space group R-3c."]}, "run_times": {"this_property": ["Our DFT code, r²SCAN single point (10 atoms, 96 k-points): 4 s on 4 vCPUs (AMD EPYC 9R45).", "Our DFT code, HSE06 single point with band energies (10 atoms, 80 k-points, bands at 3 k-points): 26 s on 16 vCPUs (AMD EPYC).", "Our DFT code, r²SCAN single point with band energies (10 atoms, 200 k-points, bands at 4 k-points): 7 s on 4 vCPUs (AMD EPYC).", "Our DFT code, r²SCAN DFPT Γ-point phonons, permittivity and Born charges with their ground state (10 atoms, 96 k-points, further k-points of its own for the field's response): 26 s on 4 vCPUs (Intel Xeon 6975P-C).", "pydefect, finite-size charge corrections, 18 runs: 2 to 3 s each on 4 vCPUs, summing to 38 s.", "Its runs, timed or not, include those on the perfect crystal, and the semilocal search for the defect's structures."]}}